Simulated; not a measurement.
{"formula": "K2Mg(NH2)4", "space_group": "P2_1/c", "property": "Bader charges", "method": {"name": "r²SCAN, with Bader's analysis of the density", "program": "our DFT code", "known_error": "In our tests on over 100 crystals, our DFT code's and VASP's mean charges of an element differed by 0.01 e in the median, and by about 0.3 e at most, in perchlorates, where our DFT code's match a calculation with all the electrons."}, "notes": ["A Bader charge is not an oxidation state: in a salt it's usually smaller, and in an alloy it also counts how the atoms share the space.", "Our own script averages the atoms' charges, and gives any maximum of the density on a bond between two like atoms of a non-metal or metalloid to those atoms.", "The remaining notes are on the crystal's structure and ground state.", "The gap in r²SCAN is typically 20 to 30% too narrow, by our tests."], "structure": {"cell": {"a": 7.34, "b": 6.941, "c": 13.411, "beta": 104.22}, "sites": [["K", "4e", 0.0867, 0.1328, 0.3935], ["K", "4e", 0.4116, 0.6531, 0.1035], ["Mg", "4e", 0.2052, 0.2048, 0.1528], ["N", "4e", 0.0666, 0.7264, 0.4418], ["N", "4e", 0.2704, 0.5385, 0.7422], ["N", "4e", 0.2323, 0.0553, 0.7464], ["N", "4e", 0.3865, 0.2437, 0.0555], ["H", "4e", 0.1029, 0.6082, 0.4877], ["H", "4e", 0.192, 0.657, 0.7476], ["H", "4e", 0.1637, 0.7248, 0.3988], ["H", "4e", 0.134, 0.0196, 0.7853], ["H", "4e", 0.402, 0.5945, 0.7541], ["H", "4e", 0.3841, 0.119, 0.0145], ["H", "4e", 0.3527, 0.005, 0.7943], ["H", "4e", 0.4774, 0.75, 0.4022]], "relaxed_in": "r²SCAN", "starting_structure": "a calculated one from the Materials Project"}, "values": {"mean_charges_e": {"K": 0.83, "Mg": 1.71, "N": -1.45, "H": 0.3}, "mean_basin_volumes_Å3": {"K": 20.5, "Mg": 5.6, "N": 20.4, "H": 4.7}}, "ground_state": {"method": "r²SCAN", "program": "our DFT code", "energy_above_hull_meV_per_atom": 0, "magnetic_order": "none"}, "run_times": {"this_property": ["Our DFT code, r²SCAN single point with Bader charges (60 atoms, 60 k-points): 21 s on 16 vCPUs (AMD EPYC)."]}}